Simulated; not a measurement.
{"material": "rutile TiO₂ with 1 Zr for Ti in 8 formula units, as a (101) film clamped to the lattice of SnO₂", "wanted": "its permittivity, soft modes and gap, as a capacitor's dielectric", "series": ["rutile TiO₂ with 1 Zr for Ti in 8 formula units, as a (hkl) film clamped to the lattice of SnO₂: the film's plane changes", "rutile TiO₂ with 1 Zr for Ti in 8 formula units, as a (101) film clamped to the lattice of an electrode: the electrode changes", "rutile TiO₂ with 1 M for Ti in 8 formula units, as a (101) film clamped to the lattice of SnO₂: M changes"], "method": "Plane-wave PAW DFT in VASP 6.6.1 (a patched build, r10 and r13), at 0 K and without spin, in a neutral periodic cell, Ti₇ZrO₁₆. It has a cutoff of 600 eV, mostly the GW potentials, a correction for Pulay stress, and 16 k-points, moved a quarter of a step off Γ. The learned potential PET-MAD searched for distortions from 33 shaken starts, and PBEsol relaxed its lowest 3 minima and went on from the lowest. Each functional relaxed the atoms and the lattice itself, and went on downhill wherever a vibration at Γ was unstable, alone or with a strain, whose stiffness was taken from the learned potential. So only distortions with this cell's period were tried. The film is a bulk cell with no surfaces, which can stretch and shear out of its plane. Its strain is counted from the stress-free cell's lattice in the same functional, with the shear that its dopants' order gives it, and is positive in tension. The electrode gives only its lattice, which is relaxed in that functional without spin. The misfit is between the two crystals' lattices, each averaged to its ideal phase's symmetry. Force constants are by central differences: along all 69 directions in PBEsol, and along the soft and polar ones (15 in r²SCAN+rVV10 and 14 in the LDA) in the others, with PBEsol's between the rest. Optical permittivities and Born charges are by perturbation theory, which VASP doesn't have for meta-GGAs. So each permittivity that is labelled r²SCAN+rVV10 has that functional's structure and forces, but PBEsol's optical part and Born charges on that structure. For fields of 1 MV/cm, the atoms are relaxed at fixed strain under the field's forces on their zero-field Born charges, with the symmetry that the field leaves. Gaps are on a finer mesh through Γ. A hybrid's is for the r²SCAN+rVV10 structure, as PBEsol's gap there plus the hybrid's change from it on a coarse mesh. The dielectric-dependent hybrid is PBE0 with its share of exact exchange set to 1 over PBEsol's mean optical permittivity there.", "definitions": "Permittivities are relative and at fixed strain, for one domain with classical ions at 0 K, and have no part from moving walls, hopping defects or carriers. a, b and c are the conventional axes of the ideal rutile structure, as this cell deforms them. Where it shears them, values along a, b and c are along the three perpendicular directions that lie nearest to them. A mean is a third of the trace. A numerical range is for every force constant being 0.1 eV/Å² stiffer or softer, and a permittivity is given as over a value where a direction that carries a dipole is too flat to resolve. The permittivity between two fields is the change in electric displacement over the change in field, each applied to the relaxed cell. An axis's soft mode is the lowest transverse vibration that gives at least a tenth of the ions' permittivity along it, or else the one that gives most. Where several give about a tenth, a slight change in the forces can change which that is. Even with no strain, a film's plane can split equal vibrations, and so their share. A negative frequency is an imaginary one. A polar distortion is one that allows a polarisation which the ions on their ideal sites wouldn't, and may be only a dopant's off-centring. Shifts are from the nearest ideal sites, less the anions' mean shift. Their polarisation has no part from the electrons, and includes that of the atoms that move around a dopant or vacancy, which isn't ferroelectricity. Space groups hold within 0.012 Å, and coordinations are Hoppe's effective ones. A cell's framework is the bonds of the cations on Ti's sites, up to 1.3 times each one's mean length. The cell counts as its phase while it keeps most of the ideal framework's bonds, gains few others, and keeps roughly its shape, so it may be tilted, distorted, or rebuilt around a dopant.", "known_errors": ["Against measurements, where the first method is judged by marks that were set beforehand. In these checks alone, a cell with any polar distortion counts as having a 1/ε of 0, since none of the measured crystals is ferroelectric.", "1/ε of rutile, anatase, SnO₂ and GeO₂ at room temperature, in r²SCAN+rVV10, PBEsol and the LDA: 7 values are off by a mean 27%, 31% and 21%, or with signs −23%, −31% and −19% (mark 20%). That misses.", "1/ε of rutile, titanates and BaZrO₃ under 50 K, in r²SCAN+rVV10, PBEsol and the LDA: 6 values are off by a mean 32%, 49% and 31%, or with signs −27%, −49% and −2.7% (mark 20%). That misses.", "1/ε between undoped oxides or their axes, in r²SCAN+rVV10, PBEsol and the LDA: 20 changes are off by 23%, 24% and 26% of their mean size (mark 50%); the sign is right in 20, 20 and 20 of 20 (mark 80%). That passes. Scored again afterwards, with each polar cell's own permittivity: 20 changes are off by 24%, 26% and 26% of their mean size; the sign is right in 20, 19 and 20 of 20.", "1/ε with doping or alloying, in rutile, perovskites and MgO, where Al in rutile has only a sign, in r²SCAN+rVV10, PBEsol and the LDA: 7 changes are off by 132%, 122% and 136% of their mean size (mark 50%); the sign is right in 8, 5 and 7 of 10 (mark 80%). That misses. Scored again afterwards, with each polar cell's own permittivity: 7 changes are off by 62%, 72% and 63% of their mean size; the sign is right in 8, 6 and 7 of 10.", "Anatase's soft mode under strain, with no measurement on strained rutile, in r²SCAN+rVV10, PBEsol and the LDA: 3 changes are off by 113%, 121% and 62% of their mean size (mark 50%); the sign is right in 3, 3 and 3 of 3 (mark 100%). That misses.", "SrTiO₃'s permittivity between ±1 MV/cm at room temperature, from a fit that is probably extrapolated, and which of two directions in rutile a field lowers more, in r²SCAN+rVV10, PBEsol and the LDA: 1 value is off by 39%, 54% and 17%, or with signs 39%, 54% and 17% (mark 30%); the sign is right in 1, 1 and 1 of 1 (mark 100%). That misses.", "Undoped oxides' soft modes at room temperature, in r²SCAN+rVV10, PBEsol and the LDA: 11 values are off by a mean 17%, 27% and 15%, or with signs −14%, −27% and −9% (mark 15%). That misses.", "Lattice constants from rutile to RuO₂, IrO₂ and SnO₂, in r²SCAN+rVV10, PBEsol and the LDA: 6 changes are off by 10%, 17% and 16% of their mean size (mark 20%); the sign is right in 6, 6 and 6 of 6 (mark 100%). That passes.", "Undoped oxides' lattice constants at room temperature, in r²SCAN+rVV10, PBEsol and the LDA: 12 values are off by a mean 0.2%, 0.3% and 1.2%, or with signs −0.2%, −0.3% and −1.2% (mark 0.5%). That passes.", "Undoped oxides' optical permittivity, which for the first method is PBEsol's on its structure, in r²SCAN+rVV10, PBEsol and the LDA: 7 values are off by a mean 15%, 16% and 15%, or with signs 15%, 16% and 15% (mark 10%). That misses.", "Undoped oxides' gaps, mostly optical ones, in HSE06, the dielectric-dependent hybrid, r²SCAN+rVV10, PBEsol and the LDA: 18 values are off by a mean 8%, 6%, 29%, 42% and 40%, or with signs −2.6%, 3.0%, −29%, −42% and −40% (mark 10%); 11 changes are off by 38%, 20%, 38%, 48% and 43% of their mean size (mark 50%); the sign is right in 10, 11, 10, 9 and 10 of 11 (mark 80%). That passes.", "Undoped rutile TiO₂ is much too soft here. Its permittivity in r²SCAN+rVV10 is about 270 along a and 440 along c, against a measured 90 and 167 at room temperature, and 115 and 251 at 4 K (Samara and Peercy). So it probably turns polar too readily with strain or dopants. In PBEsol even the stress-free crystal distorts, by its vibration at (½, ½, ¼), which the real one doesn't.", "A ferroelectric cell's permittivity is that of one frozen domain. So a dopant or strain that makes it more polar can lower it here, and yet raise it at room temperature, by bringing the Curie point nearer. No such permittivity has a check against measurements.", "A finer k-mesh moved a soft mode's force constant by up to 0.1 eV/Å² in rutile, anatase and SrTiO₃, which is about 3% of a permittivity of 100, and 30% of one of 1,000. Equivalent axes can differ by as much. Four cases were repeated whole on finer meshes, which moved their gaps by under 1%.", "In the first 63 repeats in Quantum ESPRESSO, with other potentials, PBEsol's 1/ε differed by a median 3%. Soft crystals differed more: KTaO₃'s permittivity was about 330 here and 2,500 there, and BaO's 109 and 75.", "A doped cell is one arrangement, and not an average over them. So the arrangement, and the cell's shape, can decide the sign of a change, and of a trend with the share.", "The learned potential slightly favours polar forms. Of the first 135 cells that were searched again from another seed, two ended lower, by 1 and 4 meV per formula unit. "], "doubts": ["Some of these results are doubtful; see the notes after them."], "static_permittivity_normal_to_the_film": {"r²SCAN+rVV10": 147, "PBEsol": 127}, "static_permittivity_along_a_b_c": {"r²SCAN+rVV10": [106, 152, 187], "PBEsol": [72.9, 77.6, 167]}, "mean_static_permittivity": {"r²SCAN+rVV10": 148, "PBEsol": 106}, "principal_static_permittivities": {"r²SCAN+rVV10": [70.7, 175, 198], "PBEsol": [51.5, 96.4, 170]}, "optical_permittivity_along_a_b_c": {"PBEsol on the r²SCAN+rVV10 structure": [6.28, 6.26, 7.93], "PBEsol": [6.07, 6.05, 7.78]}, "normal to the film": {"static_permittivity's_numerical_range": {"r²SCAN+rVV10": [138, 160], "PBEsol": [121, 135]}, "permittivity_between_fields_of_±1_MV_per_cm": {"r²SCAN+rVV10": 142, "PBEsol": 126}, "polarisation_gained_in_each_field_uC_per_cm2": {"r²SCAN+rVV10": [12.58, 12.4], "PBEsol": [11.26, 10.88]}, "energy_stored_in_each_field_J_per_cm3": {"r²SCAN+rVV10": [6.12, 6.1], "PBEsol": [5.61, 5.38]}}, "its_share_of_the_ions'_permittivity": {"r²SCAN+rVV10": [0.11, 0.39, 0.45], "PBEsol": [0.11, 0.33, 0.29]}, "the_cell's_lowest_and_highest_optical_vibration_per_cm": {"PBEsol": [60, 767]}, "gap_eV": {"r²SCAN+rVV10": 2.49, "PBEsol": 2.21, "HSE06": 3.67, "dielectric-dependent hybrid": 3.46}, "dielectric-dependent_hybrid's_share_of_exact_exchange": 0.147, "space_group": {"r²SCAN+rVV10": "P1, with a polar distortion", "PBEsol": "P1, with a polar distortion", "LDA": "P1, with a polar distortion"}, "a_b_c_A": {"r²SCAN+rVV10": [4.75, 4.747, 2.975], "PBEsol": [4.779, 4.769, 2.96]}, "angles_deg": {"r²SCAN+rVV10": [90.1, 92.8, 90.7], "PBEsol": [90.1, 92.9, 90.8]}, "volume_per_formula_unit_A3": {"r²SCAN+rVV10": 33.5, "PBEsol": 33.68}, "mean_polar_shift_of_Ti_along_a_b_c_A": {"r²SCAN+rVV10": [0.032, -0.024, -0.011], "PBEsol": [0.033, -0.034, -0.011]}, "polarisation_of_the_ions'_shifts_by_formal_charges_uC_per_cm2": {"r²SCAN+rVV10": 6.3, "PBEsol": 7.4}, "as_a_film": {"normal_along_a_b_c": [0.54, 0.0, 0.84], "electrode's_a_c_A": {"r²SCAN+rVV10": [4.747, 3.201], "PBEsol": [4.769, 3.211]}, "strain_of_a_c_that_sets_the_plane_percent": {"r²SCAN+rVV10": [2.63, 6.98], "PBEsol": [2.9, 7.74]}, "mean_stress_in_the_plane_GPa": {"r²SCAN+rVV10": 9.0, "PBEsol": 8.3}, "energy_over_the_stress-free_cell_meV_per_formula_unit": {"r²SCAN+rVV10": 70.5, "PBEsol": 73.8}}, "what_explains_them_in_r²SCAN+rVV10": {"by_element": {"Ti": {"mean_bond_A": 1.951, "shortest_bond_A": 1.852, "coordination": 5.4, "largest_shift_A": 0.24, "mean_PBEsol_born_charge_along_a_b_c_e": [5.46, 5.4, 7.27]}, "Zr": {"mean_bond_A": 2.095, "shortest_bond_A": 2.056, "coordination": 6.0, "largest_shift_A": 0.04, "mean_PBEsol_born_charge_along_a_b_c_e": [5.61, 5.94, 7.25]}, "O": {"largest_shift_A": 0.16, "mean_PBEsol_born_charge_along_a_b_c_e": [-2.74, -2.73, -3.63]}}, "framework's_bonds": {"ideal": 48, "lost": 0, "new": 0}, "valence_edge": {"over_the_mean_potential_at_the_oxygen_cores_eV": 122.6, "elements'_shares": {"O": 0.96}}, "conduction_edge": {"over_the_mean_potential_at_the_oxygen_cores_eV": 125.09, "elements'_shares": {"Ti": 0.95}}}, "changes": {"from": "rutile TiO₂ with 1 Zr for Ti in 8 formula units, stress-free", "1000 over the mean static permittivity": {"r²SCAN+rVV10": 1.5, "PBEsol": 5.2, "methods_agree_on_the_sign": "yes"}, "the gap, in eV": {"r²SCAN+rVV10": 0.15, "PBEsol": 0.22, "HSE06": 0.14, "dielectric-dependent hybrid": 0.23, "methods_agree_on_the_sign": "yes"}}, "r²SCAN+rVV10_structure": {"cell_A": [[4.717, 4.713, -0.226], [4.772, -4.781, -0.227], [-4.74, 0.045, -5.722]], "fractional_positions": {"Ti": "0.3654 0.9090 0.7586; 0.8838 0.3410 0.7423; 0.2691 0.2585 0.5016; 0.6298 0.1491 0.2501; 0.9902 0.9829 0.0006; 0.7384 0.7465 0.5056; 0.5075 0.5222 0.9994", "Zr": "0.1204 0.6195 0.2498", "O": "0.3729 0.1778 0.7473; 0.3733 0.5578 0.7417; 0.0639 0.7643 0.5255; 0.4572 0.7570 0.5144; 0.1251 0.3090 0.2492; 0.1252 0.9354 0.2512; 0.1863 0.4827 0.9756; 0.8729 0.0662 0.7472; 0.8770 0.6908 0.7575; 0.5548 0.2458 0.4979; 0.9360 0.2447 0.4909; 0.6278 0.4342 0.2554; 0.3125 0.0066 0.0091; 0.6955 0.0040 0.0025; 0.6234 0.8072 0.2441; 0.7916 0.4878 0.9826"}}, "notes_on_the_results": {"doubts": ["The dopants have one of several orientations to the film, the same at every strain. In the stress-free cell, PBEsol's permittivity is 246 normal to this plane, and 246 to 314 over the planes that are equivalent without dopants or distortions.", "In r²SCAN+rVV10, PBEsol and the LDA the cell is polar, so its permittivity may be a frozen ferroelectric's, and far from that at room temperature."]}, "run_times": ["a search with the learned potential PET-MAD, 3 runs (12 to 24 atoms): 35 to 206 s each on 16 vCPUs (AMD EPYC, Intel Xeon).", "PBEsol relaxation in VASP, 7 runs (12 to 24 atoms): 206 to 634 s each on 16 vCPUs (AMD EPYC, Intel Xeon).", "PBEsol forces on displaced atoms in VASP, 20 runs (24 atoms): 784 to 2,038 s each on 16 vCPUs (AMD EPYC, Intel Xeon).", "r²SCAN+rVV10 relaxation in VASP, 4 runs (12 to 24 atoms): 661 to 1,325 s each on 16 vCPUs (AMD EPYC).", "PBEsol permittivity and Born charges by perturbation theory in VASP, 3 runs (24 atoms): 1,042 to 1,185 s each on 16 vCPUs (AMD EPYC).", "r²SCAN+rVV10 forces on displaced atoms in VASP, 13 runs (24 atoms): 425 to 1,112 s each on 16 vCPUs (AMD EPYC, Intel Xeon).", "r²SCAN+rVV10 relaxation under constant forces in VASP, 7 runs (24 atoms): 632 to 1,633 s each on 16 vCPUs (AMD EPYC, Intel Xeon).", "r²SCAN+rVV10 levels on a fine mesh in VASP (24 atoms): 380 s on 16 vCPUs (Intel Xeon).", "PBEsol relaxation under constant forces in VASP, 2 runs (24 atoms): 278 to 486 s each on 16 vCPUs (AMD EPYC, Intel Xeon).", "PBEsol levels on a fine mesh in VASP, 3 runs (24 atoms): 269 to 293 s each on 16 vCPUs (AMD EPYC).", "LDA relaxation in VASP, 3 runs (12 to 24 atoms): 389 to 656 s each on 16 vCPUs (AMD EPYC).", "LDA forces on displaced atoms in VASP, 5 runs (24 atoms): 389 to 768 s each on 16 vCPUs (AMD EPYC, Intel Xeon).", "LDA permittivity and Born charges by perturbation theory in VASP (24 atoms): 1,279 s on 16 vCPUs (AMD EPYC).", "LDA relaxation under constant forces in VASP, 2 runs (24 atoms): 391 to 448 s each on 16 vCPUs (AMD EPYC, Intel Xeon).", "LDA levels on a fine mesh in VASP (24 atoms): 328 s on 16 vCPUs (AMD EPYC).", "HSE06 single point in VASP, 2 runs (24 atoms): 707 to 754 s each on 32 vCPUs (AMD EPYC).", "dielectric-dependent hybrid single point in VASP (24 atoms): 413 s on 32 vCPUs (Intel Xeon)."]}